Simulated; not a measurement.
{"subject": "2H-MoSe₂ with V on 4.17% of the Mo sites (6.7×10²⁰ cm⁻³)", "series": ["Dopants on 4.17% of the Mo sites of 2H-MoSe₂ (6.7×10²⁰ cm⁻³)", "V on Mo in 2H-MoSe₂"], "host": {"name": "2H-MoSe₂", "space_group": "P6_3/mmc", "conventional_vectors_ang": {"a": [3.305, 0.0, 0.0], "b": [-1.653, 2.863, 0.0], "c": [0.0, 0.0, 13.093]}, "about": "Its lattice was relaxed beforehand in our DFT code, with r²SCAN+rVV10. It's the bulk layered crystal, and not a monolayer. Where the cell has several layers, only one holds a dopant.", "conduction_edge_at": "0.54 of the way from Γ to K", "valence_edge_at": "Γ"}, "cell": {"about": "One neutral dopant in a periodic cell with the undoped lattice, so the dopants form an ordered array, all of them substitutional, with no pairs, clusters or compensating defects. It doesn't show whether so much can be dissolved, or how much of it would be active in a real sample. In particular, one neutral dopant can't form a negative DX centre by taking another's electron.", "formula": "Mo23Se48V", "nearest_dopants_apart_ang": 11.4, "vectors_ang": [[9.916, -5.725, 0.0], [0.0, -11.45, 0.0], [0.0, 0.0, -13.093]]}, "structure": {"method": "r²SCAN+rVV10 in VASP 6.6.1 (our patched build), on a k-mesh of 3×3×3, through Γ, with our own optimiser. PBEsol first relaxed 6 starts with no symmetry in a cell of 72 atoms: the dopant on its site, with its neighbours moved out or in, with a bond broken in either of two ways, and shaken. r²SCAN+rVV10 then relaxed the lowest few there, each with the symmetry that it nearly had, and the best once more with no symmetry and a bond stretched. A form with less symmetry is taken only if it's lower by about 0.03 eV. In r²SCAN+rVV10, a dopant whose valence differs from the replaced atom's began with a moment, and unless one is given lost it, or was lower without it. A hybrid's own relaxation, which wasn't run, might trap a carrier that this leaves free.", "site": "Mo site, beside 6 Se", "point_group": "-6m2", "keeps_the_site's_symmetry": true, "dopant's_move_ang": 0.0, "bonds_ang": ["Se 2.479", "Se 2.479", "Se 2.479", "Se 2.479", "Se 2.479", "Se 2.479"], "the_replaced_atom's_bonds_ang": ["Se 2.530", "Se 2.530", "Se 2.530", "Se 2.530", "Se 2.530", "Se 2.530"], "atoms_near_the_dopant_ang": ["V 0.000 0.000 0.000", "Se 1.623 -0.937 1.623", "Se 1.623 -0.937 -1.623", "Se -1.623 -0.937 1.623", "Se -1.623 -0.937 -1.623", "Se 0.000 1.874 1.623", "Se 0.000 1.874 -1.623", "Mo 1.658 -2.872 0.000", "Mo 1.659 2.872 0.000", "Mo 3.316 0.001 0.000", "Mo -3.316 0.001 0.000", "Mo -1.658 -2.872 0.000", "Mo -1.659 2.872 0.000", "Se 3.303 1.907 1.658", "Se 3.303 1.907 -1.658", "Se -3.303 1.907 1.658", "Se 0.000 -3.814 1.658", "Se -3.303 1.907 -1.658", "Se 0.000 -3.814 -1.658"]}, "lattice_strain": {"method": "r²SCAN+rVV10 in VASP 6.6.1 (our patched build): the doped cell's stress, less the undoped cell's and corrected for the plane waves' cutoff and the forces left on its atoms, over the host's stiffness. This is the strain that would free the cell, to first order, averaged over the dopant's orientations. It includes the free carriers' own effect. The bands below are at the undoped lattice, and the gap's further change is the undoped host's under this strain, in r²SCAN+rVV10.", "known_error": "Against measured lattices, for 17 dopants in Si, Ge, diamond, GaAs, GaSb and two oxides, the median error in the strain over the dopants' density was 0.25 Å³, or 9%, with every sign right, which passed our check. In those oxides, Nb's in SrTiO₃ was 1% too large, and Sn's in In₂O₃ 37% too small. It has no layered host. ", "mean_linear_strain_percent": -0.157, "by_axis_percent": {"across c": 0.151, "along c": -0.773}, "linear_strain_over_the_dopants'_density_ang3": -2.33, "gap's_further_change_eV": -0.041}, "bands": {"method": "Each method is a self-consistent run in VASP 6.6.1 (our patched build) on the structure above, with a Gaussian smearing of 0.08 eV and no spin–orbit coupling. Our own script unfolds its orbitals by projecting them on the host's Bloch states. A doped cell's band edge is where most of the weight of the host's edge state has gone, so the dopant's own states may lie in the gap beyond it. Where the dopant splits degenerate states, an edge or valley is the mean of those that fold onto one k-point of the cell. Changes are from the same cell with no dopant, and an edge's own shift is against the mean potential at the cores of the host's atoms beyond the dopant's neighbours. A share on an atom is that of the weight within all the atoms' spheres. Carriers count as free where over half of their orbital (or 35%, if that gives a whole number of them) lies on the host's few states nearest the edge, or nearly all on its nearest dozen, and the edge itself holds some. Two filled orbitals that share one such state evenly count as one. The plane waves reach 330 eV, with the PAW files Mo_sv, Se_GW and V_sv. The undoped host's Fermi surface for that many carriers comes from fine k-meshes of its primitive cell, in the same method, at 0 K, and gives the rigid bands' values. The unfolded band's shift and slope at 4 pairs of k-points then give the values with the dopant, and those with the same carriers in a uniform background in its place. Those points lie away from the array's Bragg planes, on HSE06's surface for the nearest of 0.5, 1, 2 or 3 carriers in the cell. An ordered array also slows an orbital just by mixing in the host's states that it folds nearby, as a random alloy wouldn't. So the slope is divided by that which the same mixture of up to 14 of the nearest would have in the rigid bands. The Fermi level and the edges keep the array's repulsion between those states, except among nearly level ones, whose mean is taken. The optical mass is ne²/ε₀ωp², with ωp unscreened, so a measured plasma edge lies lower by about √ε∞. It has no enhancement by phonons. None of these functionals has the carriers' dynamical screening, which narrows a real doped crystal's gap, and only the hybrid has part of their exchange.", "known_error": "The masses missed our check against measured plasma energies: for 10 pairs of host and dopant, HSE06's median error was 32%, and the meta-GGAs' 19 to 34%. In HSE06, Mo in In₂O₃ got no mass, and counts as a miss. P in Ge was within 1%, Sn in In₂O₃ about 10% too light, C in GaAs 45% too heavy, and Nb in SrTiO₃ 65% too light. Two labs' masses for Al in ZnO themselves differ by a factor of 1.8. The rise of the absorption edge, or of the Fermi level over the valence edge, missed our check: for 10 donors in oxides and GaN, HSE06's was always above the measured one, by a median of 0.24 eV, or 82%, and the meta-GGAs' by 0.23 to 0.29 eV. It had the right order in 39 of the 41 pairs of one lab's samples that differ by over 0.05 eV. The gap's narrowing by carriers missed our check: for Si in β-Ga₂O₃ and Zn in GaAs, HSE06 gave only about 12% of that inferred from measurements, and the meta-GGAs about 5%. In our tests on F in ZnO and Al in Si, a cutoff of 620 eV with finer grids moved the meta-GGAs' change of gap, Fermi level and mass by at most 1%. For Al in 54 atoms of Si, a finer k-mesh moved HSE06's by 3%, 1% and under 1%. The array's shape matters. For 147 dopants in two shapes of cell, scaled to one concentration, r²SCAN's change of gap differed by a median of 0.012 eV (28% of it), and for one in ten by over 0.04 eV, or more than its own size. Between two shapes of cell, for 120 donors and acceptors in r²SCAN, the dopant's effect on the Fermi level differed by a median of 0.006 eV (2% of its depth), and for one in ten by over 0.04 eV (9%). Its effect on the mass differed by under 4% of the mass for nine in ten. ", "HSE06, a screened hybrid": {"k_mesh": "2×2×2, shifted off Γ", "spin": "It was run without spin.", "outcome": "Each dopant gives 1 free hole to the host's valence band, or 6.7×10²⁰ cm⁻³.", "undoped_gap_eV": 1.388, "gap_change_eV": -0.072, "conduction_edge": {"shift_eV": 0.042, "weight_kept_percent": 99, "on_the_dopant_percent": 1.3}, "valence_edge": {"shift_eV": 0.113, "weight_kept_percent": 96, "on_the_dopant_percent": 5.4}, "next_valleys": [{"band": "conduction", "at": "0.25 of the way from K to H", "from_the_edge_when_undoped_eV": 0.17, "change_eV": -0.026}, {"band": "valence", "at": "K", "from_the_edge_when_undoped_eV": 0.272, "change_eV": -0.031}], "free_holes": {"with_the_dopant": {"fermi_level_below_the_valence_edge_eV": 0.274, "fermi_level_below_the_conduction_edge_eV": 1.59, "optical_mass_in_electron_masses": 0.932, "unscreened_plasma_energy_eV": 0.998}, "undoped_in_a_uniform_background": {"gap_change_eV": -0.033, "fermi_level_below_the_valence_edge_eV": 0.32, "optical_mass_in_electron_masses": 0.861, "unscreened_plasma_energy_eV": 1.04}, "undoped_with_rigid_bands": {"fermi_level_below_the_valence_edge_eV": 0.303, "optical_mass_in_electron_masses": 0.887, "optical_mass_by_axis": {"across c": 0.805, "along c": 1.12}, "unscreened_plasma_energy_eV": 1.02, "states_at_the_fermi_level_per_eV_cm3": 5e+21}}, "band_at_the_fermi_surface": {"slope_over_the_undoped_band's": 0.95, "at_each_pair_of_k_points": [0.94, 0.95, 0.95, 0.95], "with_only_the_seven_nearest_put_down_to_the_array": 0.88, "with_the_array's_own_slowing": 0.84, "weight_kept_percent": 78, "on_the_dopant_percent": 11.0, "mostly_in_its_shell": "d", "on_the_replaced_atom_when_undoped_percent": 3.2}}, "r²SCAN, a meta-GGA": {"k_mesh": "5×5×5, through Γ", "spin": "It was run without spin.", "outcome": "Each dopant gives 1 free hole to the host's valence band, or 6.7×10²⁰ cm⁻³.", "undoped_gap_eV": 0.998, "gap_change_eV": -0.038, "conduction_edge": {"shift_eV": 0.038, "weight_kept_percent": 99, "on_the_dopant_percent": 1.5}, "valence_edge": {"shift_eV": 0.076, "weight_kept_percent": 96, "on_the_dopant_percent": 6.0}, "next_valleys": [{"band": "conduction", "at": "0.25 of the way from K to H", "from_the_edge_when_undoped_eV": 0.179, "change_eV": -0.023}, {"band": "valence", "at": "K", "from_the_edge_when_undoped_eV": 0.323, "change_eV": -0.066}], "free_holes": {"with_the_dopant": {"fermi_level_below_the_valence_edge_eV": 0.24, "fermi_level_below_the_conduction_edge_eV": 1.2, "optical_mass_in_electron_masses": 1.08, "unscreened_plasma_energy_eV": 0.929}, "undoped_in_a_uniform_background": {"gap_change_eV": 0.009, "fermi_level_below_the_valence_edge_eV": 0.285, "optical_mass_in_electron_masses": 0.982, "unscreened_plasma_energy_eV": 0.972}, "undoped_with_rigid_bands": {"fermi_level_below_the_valence_edge_eV": 0.287, "optical_mass_in_electron_masses": 0.979, "optical_mass_by_axis": {"across c": 0.896, "along c": 1.2}, "unscreened_plasma_energy_eV": 0.973, "states_at_the_fermi_level_per_eV_cm3": 3.8e+21}, "rigid_bands'_change_with_spin_orbit_coupling": {"fermi_level's_depth_eV": 0.0, "optical_mass_percent": 0}}, "band_at_the_fermi_surface": {"slope_over_the_undoped_band's": 0.91, "at_each_pair_of_k_points": [0.89, 0.91, 0.91, 0.91], "with_only_the_seven_nearest_put_down_to_the_array": 0.84, "with_the_array's_own_slowing": 0.8, "weight_kept_percent": 76, "on_the_dopant_percent": 12.0, "mostly_in_its_shell": "d", "on_the_replaced_atom_when_undoped_percent": 3.2}}, "TASK, a meta-GGA made for band gaps": {"k_mesh": "5×5×5, through Γ", "spin": "It was run without spin.", "outcome": "Each dopant gives 1 free hole to the host's valence band, or 6.7×10²⁰ cm⁻³.", "undoped_gap_eV": 1.223, "gap_change_eV": -0.052, "conduction_edge": {"shift_eV": 0.035, "weight_kept_percent": 98, "on_the_dopant_percent": 1.5}, "valence_edge": {"shift_eV": 0.088, "weight_kept_percent": 95, "on_the_dopant_percent": 6.3}, "next_valleys": [{"band": "conduction", "at": "0.25 of the way from K to H", "from_the_edge_when_undoped_eV": 0.032, "change_eV": -0.016}, {"band": "valence", "at": "K", "from_the_edge_when_undoped_eV": 0.33, "change_eV": -0.069}], "free_holes": {"with_the_dopant": {"fermi_level_below_the_valence_edge_eV": 0.25, "fermi_level_below_the_conduction_edge_eV": 1.421, "optical_mass_in_electron_masses": 1.04, "unscreened_plasma_energy_eV": 0.945}, "undoped_in_a_uniform_background": {"gap_change_eV": 0.006, "fermi_level_below_the_valence_edge_eV": 0.304, "optical_mass_in_electron_masses": 0.93, "unscreened_plasma_energy_eV": 0.999}, "undoped_with_rigid_bands": {"fermi_level_below_the_valence_edge_eV": 0.305, "optical_mass_in_electron_masses": 0.927, "optical_mass_by_axis": {"across c": 0.854, "along c": 1.12}, "unscreened_plasma_energy_eV": 1.0, "states_at_the_fermi_level_per_eV_cm3": 3.7e+21}}, "band_at_the_fermi_surface": {"slope_over_the_undoped_band's": 0.89, "at_each_pair_of_k_points": [0.87, 0.89, 0.9, 0.9], "with_only_the_seven_nearest_put_down_to_the_array": 0.81, "with_the_array's_own_slowing": 0.76, "weight_kept_percent": 72, "on_the_dopant_percent": 13.0, "mostly_in_its_shell": "d", "on_the_replaced_atom_when_undoped_percent": 3.2}}, "LAK, a meta-GGA made for gaps and bonding": {"k_mesh": "5×5×5, through Γ", "spin": "It was run without spin.", "outcome": "Each dopant gives 1 free hole to the host's valence band, or 6.7×10²⁰ cm⁻³.", "undoped_gap_eV": 1.062, "gap_change_eV": -0.045, "conduction_edge": {"shift_eV": 0.039, "weight_kept_percent": 99, "on_the_dopant_percent": 1.5}, "valence_edge": {"shift_eV": 0.084, "weight_kept_percent": 96, "on_the_dopant_percent": 5.9}, "next_valleys": [{"band": "conduction", "at": "0.25 of the way from K to H", "from_the_edge_when_undoped_eV": 0.172, "change_eV": -0.021}, {"band": "valence", "at": "K", "from_the_edge_when_undoped_eV": 0.315, "change_eV": -0.061}], "free_holes": {"with_the_dopant": {"fermi_level_below_the_valence_edge_eV": 0.245, "fermi_level_below_the_conduction_edge_eV": 1.262, "optical_mass_in_electron_masses": 1.07, "unscreened_plasma_energy_eV": 0.932}, "undoped_in_a_uniform_background": {"gap_change_eV": 0.002, "fermi_level_below_the_valence_edge_eV": 0.293, "optical_mass_in_electron_masses": 0.969, "unscreened_plasma_energy_eV": 0.979}, "undoped_with_rigid_bands": {"fermi_level_below_the_valence_edge_eV": 0.292, "optical_mass_in_electron_masses": 0.968, "optical_mass_by_axis": {"across c": 0.896, "along c": 1.15}, "unscreened_plasma_energy_eV": 0.979, "states_at_the_fermi_level_per_eV_cm3": 3.9e+21}}, "band_at_the_fermi_surface": {"slope_over_the_undoped_band's": 0.91, "at_each_pair_of_k_points": [0.89, 0.91, 0.91, 0.91], "with_only_the_seven_nearest_put_down_to_the_array": 0.83, "with_the_array's_own_slowing": 0.79, "weight_kept_percent": 76, "on_the_dopant_percent": 12.0, "mostly_in_its_shell": "d", "on_the_replaced_atom_when_undoped_percent": 3.2}}, "agreement": "The methods agree on the number of free carriers. At the undoped lattice the gap narrows in HSE06, r²SCAN, TASK and LAK. Against the rigid bands', the optical mass changes by no more than 8% in HSE06, and rises in r²SCAN, TASK and LAK. That difference may be due to the correction for the array, rather than to the functionals."}, "run_times": ["PBEsol relaxation of a doped cell in VASP, 6 runs (72 atoms): 770 to 1,603 s each on 16 vCPUs (AMD EPYC, Intel Xeon).", "r²SCAN+rVV10 relaxation of a doped cell in VASP, 2 runs (72 atoms): 2,331 to 5,341 s each on 32 vCPUs (AMD EPYC).", "r²SCAN bands of the doped cell in VASP (72 atoms): 2,147 s on 32 vCPUs (AMD EPYC).", "r²SCAN+rVV10 stress of the doped cell in VASP (72 atoms): 2,552 s on 32 vCPUs (AMD EPYC).", "r²SCAN+rVV10 stress of the undoped cell in VASP (72 atoms): 1,333 s on 32 vCPUs (AMD EPYC).", "r²SCAN bands of the undoped cell in VASP (72 atoms): 838 s on 32 vCPUs (AMD EPYC).", "r²SCAN bands of the undoped cell with carriers in a uniform background in VASP (72 atoms): 696 s on 32 vCPUs (AMD EPYC).", "TASK bands of the doped cell in VASP (72 atoms): 1,888 s on 32 vCPUs (AMD EPYC).", "TASK bands of the undoped cell in VASP (72 atoms): 1,360 s on 32 vCPUs (AMD EPYC).", "TASK bands of the undoped cell with carriers in a uniform background in VASP (72 atoms): 1,336 s on 32 vCPUs (AMD EPYC).", "LAK bands of the doped cell in VASP (72 atoms): 1,202 s on 32 vCPUs (AMD EPYC).", "LAK bands of the undoped cell in VASP (72 atoms): 1,387 s on 32 vCPUs (AMD EPYC).", "LAK bands of the undoped cell with carriers in a uniform background in VASP (72 atoms): 1,643 s on 32 vCPUs (AMD EPYC).", "HSE06 bands of the doped cell in VASP (72 atoms): 17,957 s on 32 vCPUs (AMD EPYC).", "HSE06 bands of the undoped cell in VASP (72 atoms): 7,641 s on 32 vCPUs (Intel Xeon).", "HSE06 bands of the undoped cell with carriers in a uniform background in VASP (72 atoms): 9,542 s on 32 vCPUs (AMD EPYC)."]}